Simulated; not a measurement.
{"material": "amorphous Al₅₇Si₄₃ oxide", "family": "silicate glasses and oxynitrides", "design": {"base": "Si", "second": "Al", "second_percent": 57, "third": null, "third_percent": 0, "fourth": null, "fourth_percent": 0, "nitrogen": 0}, "nominal_atomic_percent": {"Al": 20.99, "O": 63.17, "Si": 15.84}, "method": "One cell of this glass, which learned potentials quenched from the melt and DFT then relaxed. One cell's values scatter about the glass's. Springs kept the hot anions from pairing. So fast a quench leaves more disorder than a real glass has, and the composition may really crystallise or unmix. VASP then calculated the cells in r²SCAN+rVV10 at one k-point, without spin. A cell counts as relaxed if no force is over 0.15 eV/Å. A learned potential proposes how the ions follow a strain or a field, and directions in which it slides are pinned. That can leave one cell's modulus a fifth too high. The moduli are Voigt's averages, an upper bound. Neighbours are counted within 1.32 times the cation's usual distance to its three nearest anions, and their means are over the cations. The mean bond length averages each kind of bond's median. The formation energy is from the elements' crystals and molecules, whose runs had their own cutoff and k-meshes, with no correction. The electrons' responses are plain r²SCAN's. The spectrum is of independent electrons on a finer mesh, with the empty bands raised by HSE06's shift. Tauc's line is fitted where α is 30,000 to 200,000 per cm, and no gap is given where it ends well below the cells' lowest transitions. The index is at 633 nm, from ε∞ in a finite field, with that spectrum's dispersion.", "check_against_measurements": {"summary": "Against measurements on dense films and bulk glasses of oxides and oxynitrides, this method's mean error, and its root-mean-square error in a change, were: density 1% low and 5% (45 cases); Young's modulus 18% low and 21% (29 cases); index 1% high and 3% (34 cases); dielectric constant κ 3% low and 37% (76 cases); Tauc gap 13% low and 23% (31 cases, and 1 with no value). Over amorphous materials of all sorts, they were 1% high and 2% for 50 bond lengths, and 1% high and 13% for 53 coordination numbers. No formation energy or thermal conductivity was compared.", "properties": {"density": {"bar": "met", "least_change_taken_as_resolved": "12%"}, "Young's modulus": {"bar": "missed, with an error in a change of 21% (23% among films), against a bar of 11% and 64% for predicting no change", "least_change_taken_as_resolved": "26%"}, "refractive index": {"bar": "missed, with an error in a change of 4.1% among films, against a bar of 3.5% and 19% for predicting no change", "least_change_taken_as_resolved": "7%"}, "dielectric constant κ": {"bar": "missed, with an error in a change of 37% (45% among films), against a bar of 15% and 90% for predicting no change", "least_change_taken_as_resolved": "45%"}, "Tauc gap": {"bar": "missed, with an error in a change of 23%, against a bar of 9% and 39% for predicting no change", "least_change_taken_as_resolved": "26%"}, "mean bond length": {"bar": "missed, with an error in a change of 2.7% among films, against a bar of 2% and 22% for predicting no change", "least_change_taken_as_resolved": "4%"}, "mean coordination number": {"bar": "missed, with an error in a change of 13% (15% among films), against a bar of 10% and 69% for predicting no change", "least_change_taken_as_resolved": "17%"}}}, "atoms_in_the_cell": {"Al": 20, "O": 62, "Si": 16}, "density_g_per_cm3": 2.694, "youngs_modulus_gpa": 105.65, "mean_coordination": 4.222, "mean_bond_length_angstrom": 1.721, "formation_energy_ev_per_atom": -3.056, "static_dielectric_constant": 5.914, "refractive_index": 1.577, "tauc_gap_ev": 6.423, "bulk_modulus_gpa": 75.236, "shear_modulus_gpa": 41.727, "electronic_dielectric_constant": 2.454, "hse06_gap_between_levels_at_gamma_ev": 5.64, "failures": [], "structure_from_the_learned_potential": {"cubic_cell_side_angstrom": 10.697, "positions_angstrom": {"Al": [[5.548, 1.579, 1.935], [4.197, 5.29, 4.292], [9.212, 8.794, 1.618], [2.566, 9.258, 8.2], [7.249, 0.508, 0.472], [0.083, 5.131, 4.601], [10.591, 1.726, 0.487], [2.671, 2.864, 8.614], [7.651, 8.29, 10.049], [7.443, 4.995, 3.627], [6.007, 5.889, 6.251], [3.666, 0.427, 10.45], [1.252, 4.927, 10.343], [10.366, 1.088, 3.324], [5.713, 10.076, 8.615], [1.659, 1.11, 5.986], [9.457, 7.266, 4.37], [1.341, 7.942, 10.501], [1.807, 7.562, 3.254], [8.485, 1.235, 8.924]], "O": [[9.273, 10.362, 2.929], [0.526, 3.504, 0.608], [8.918, 1.342, 10.649], [9.741, 5.232, 1.794], [3.276, 1.165, 5.426], [3.95, 3.813, 7.973], [0.452, 6.817, 4.084], [3.056, 6.943, 4.338], [8.773, 7.863, 2.962], [4.023, 5.261, 2.579], [0.543, 6.462, 10.188], [6.048, 5.504, 4.572], [2.27, 7.108, 1.595], [9.775, 2.455, 2.295], [0.526, 4.753, 6.206], [9.427, 7.783, 6.039], [5.215, 0.435, 0.611], [5.856, 8.5, 9.611], [5.75, 1.947, 5.357], [1.528, 10.645, 7.387], [4.294, 6.139, 6.186], [7.255, 3.274, 3.617], [0.423, 1.182, 4.819], [6.731, 2.395, 0.766], [8.01, 9.567, 0.524], [6.913, 0.484, 2.426], [0.666, 1.063, 9.751], [0.945, 9.173, 9.133], [9.708, 3.371, 7.909], [8.187, 1.128, 4.692], [1.356, 4.153, 8.779], [0.766, 4.135, 3.363], [7.927, 3.267, 6.159], [9.596, 0.23, 8.061], [4.89, 8.509, 5.204], [1.698, 9.305, 3.159], [3.975, 10.292, 8.827], [8.53, 7.197, 0.41], [4.846, 6.296, 8.731], [5.629, 4.193, 10.02], [3.052, 7.99, 9.567], [7.577, 2.902, 8.821], [2.778, 8.308, 6.775], [7.2, 9.431, 4.529], [8.182, 4.61, 10.54], [8.975, 5.5, 4.457], [4.706, 6.9, 0.635], [6.253, 9.895, 7.004], [3.801, 3.737, 4.906], [6.97, 0.368, 9.325], [6.931, 7.422, 6.417], [6.368, 4.706, 7.517], [2.596, 10.028, 0.655], [0.253, 8.929, 1.035], [8.381, 8.091, 8.513], [1.522, 2.469, 7.178], [8.599, 5.62, 7.471], [3.175, 1.977, 9.957], [2.899, 5.023, 0.164], [7.166, 5.569, 2.035], [0.712, 0.733, 1.842], [4.394, 1.91, 3.098]], "Si": [[6.321, 8.923, 5.773], [1.419, 9.961, 1.728], [0.509, 3.751, 7.422], [7.033, 3.5, 10.334], [5.076, 4.696, 8.598], [7.23, 2.431, 4.969], [0.388, 10.663, 8.609], [10.555, 3.871, 2.087], [8.387, 5.716, 1.041], [3.493, 5.99, 1.293], [8.499, 7.229, 7.198], [4.562, 7.433, 9.835], [7.827, 10.635, 3.653], [4.243, 2.211, 4.694], [8.172, 4.015, 7.568], [3.666, 7.57, 5.718]]}}, "structure_relaxed_by_dft": {"cubic_cell_side_angstrom": 10.688, "positions_angstrom": {"Al": [[5.545, 1.577, 1.932], [4.197, 5.284, 4.297], [9.207, 8.788, 1.614], [2.557, 9.25, 8.202], [7.245, 0.513, 0.471], [0.086, 5.124, 4.597], [10.576, 1.72, 0.487], [2.666, 2.858, 8.6], [7.645, 8.295, 10.042], [7.437, 4.994, 3.618], [6.014, 5.887, 6.242], [3.668, 0.422, 10.447], [1.247, 4.913, 10.337], [10.355, 1.084, 3.316], [5.703, 10.076, 8.613], [1.659, 1.102, 5.982], [9.452, 7.264, 4.366], [1.33, 7.928, 10.485], [1.806, 7.551, 3.254], [8.473, 1.242, 8.912]], "O": [[9.272, 10.35, 2.916], [0.525, 3.492, 0.606], [8.905, 1.347, 10.638], [9.748, 5.23, 1.784], [3.276, 1.154, 5.422], [3.951, 3.798, 7.958], [0.454, 6.804, 4.08], [3.052, 6.927, 4.338], [8.77, 7.857, 2.957], [4.022, 5.245, 2.585], [0.535, 6.446, 10.182], [6.046, 5.503, 4.564], [2.264, 7.089, 1.597], [9.76, 2.448, 2.292], [0.521, 4.758, 6.206], [9.425, 7.791, 6.028], [5.217, 0.429, 0.61], [5.85, 8.497, 9.605], [5.751, 1.94, 5.348], [1.526, 10.63, 7.379], [4.299, 6.128, 6.184], [7.251, 3.274, 3.606], [0.428, 1.173, 4.81], [6.721, 2.397, 0.769], [8.01, 9.568, 0.525], [6.914, 0.492, 2.422], [0.658, 1.061, 9.74], [0.935, 9.165, 9.13], [9.693, 3.37, 7.908], [8.196, 1.13, 4.685], [1.357, 4.144, 8.774], [0.771, 4.122, 3.364], [7.921, 3.271, 6.153], [9.577, 0.233, 8.04], [4.883, 8.492, 5.199], [1.697, 9.293, 3.161], [3.966, 10.273, 8.828], [8.525, 7.198, 0.406], [4.84, 6.299, 8.725], [5.62, 4.204, 10.015], [3.038, 7.981, 9.569], [7.562, 2.903, 8.815], [2.777, 8.289, 6.786], [7.192, 9.431, 4.528], [8.179, 4.61, 10.521], [8.97, 5.495, 4.449], [4.701, 6.894, 0.642], [6.232, 9.889, 7.002], [3.8, 3.734, 4.919], [6.965, 0.371, 9.316], [6.93, 7.423, 6.409], [6.37, 4.709, 7.517], [2.601, 10.018, 0.658], [0.258, 8.917, 1.032], [8.377, 8.096, 8.51], [1.516, 2.463, 7.168], [8.591, 5.627, 7.465], [3.17, 1.966, 9.94], [2.899, 5.011, 0.159], [7.168, 5.565, 2.024], [0.709, 0.732, 1.837], [4.386, 1.917, 3.092]], "Si": [[6.313, 8.92, 5.769], [1.42, 9.951, 1.727], [0.506, 3.749, 7.419], [7.021, 3.504, 10.327], [5.064, 4.696, 8.589], [7.232, 2.43, 4.96], [0.378, 10.653, 8.595], [10.547, 3.861, 2.087], [8.391, 5.716, 1.032], [3.493, 5.974, 1.297], [8.5, 7.236, 7.191], [4.555, 7.433, 9.834], [7.827, 10.626, 3.648], [4.24, 2.208, 4.691], [8.155, 4.02, 7.565], [3.658, 7.555, 5.72]]}}, "run_times": ["melt and quench on the learned potential PET-MAD-S 1.6, 3 runs (103 atoms): 3,483 to 9,399 s each on 4 vCPUs (AMD EPYC, Intel Xeon).", "r²SCAN+rVV10 relaxation in VASP, 6 runs (98 to 103 atoms): 184 to 324 s each on 16 vCPUs (AMD EPYC, Intel Xeon).", "r²SCAN response to a field in VASP, 4 runs (98 to 103 atoms): 672 to 930 s each on 16 vCPUs (AMD EPYC, Intel Xeon).", "r²SCAN+rVV10 force constants in VASP, 4 runs (98 to 103 atoms): 331 to 499 s each on 16 vCPUs (AMD EPYC, Intel Xeon).", "r²SCAN+rVV10 elastic constants in VASP, 6 runs (98 to 103 atoms): 525 to 809 s each on 16 vCPUs (AMD EPYC, Intel Xeon).", "HSE06 levels in VASP, 4 runs (98 to 103 atoms): 75 to 126 s each on 16 vCPUs (AMD EPYC, Intel Xeon).", "r²SCAN optical spectrum in VASP, 4 runs (98 to 103 atoms): 328 to 542 s each on 16 vCPUs (AMD EPYC, Intel Xeon).", "melt and quench on the learned potential PET-MAD-S 1.6 (with VASP's single points, to correct its pressure), 3 runs (98 to 103 atoms): 2,714 to 5,509 s each on 4 vCPUs (AMD EPYC, Intel Xeon)."]}